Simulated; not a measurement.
{"material": "amorphous SiO₂/largely crystalline HfO₂ with an oxide layer of 50% Sc and 50% Y", "family": "dipole layers between amorphous silica and largely crystalline hafnia", "design": {"dopant": "Y", "codopant": "Sc", "share": 50}, "added_cations_1e14_per_cm2": {"Sc": 3.63, "Y": 3.63}, "method": "Learned potentials made this structure. NEP89 quenched the two films, and PET-MAD relaxed them, and then, with every mass set to 25 u, melted the middle of the stack at 5000 K, held it at 3200 K for 4.5 ps, cooled it to 1400 K in 9 ps and then to 100 K, and relaxed it. r²SCAN at 500 eV (PAW, Γ point, dipole correction) then relaxed it for up to 12 steps, towards 0.12 eV/Å. Atoms tagged 0 stayed where the potentials put them, and those tagged 2 moved as one body. The undoped stacks' and crystalline oxides' values were calculated beforehand in the DFT code, with the same PAW files. A threshold shift is the vacuum step of a blank, which is the same stack with a layer of HfO₂, less this stack's.", "check_against_measurements": "This method missed its check: for six elements, differences between mean shifts were 0.32 V off, where 0.25 was allowed and predicting no change gives 0.44. That supports a large change's direction, and not its size. The other quantities are unchecked. Measured with Sc alone, in other stacks: −0.05 V for a whole film of its oxide, with fixed charge taken out (Adachi et al., ECS Transactions 11(4), 157, 2007). Measured with Y alone, in other stacks: −0.14 V for 0.1 nm of its oxide, and −0.22 V for 0.7 nm (Zheng et al., IEEE Transactions on Electron Devices, 2022).", "limits": "There is no silicon channel, gate metal or fixed charge, and the layer was put at the interface by hand. The potentials have no explicit long-range electrostatics. PET-MAD's energies favour large dipoles more than r²SCAN's do, so it probably exaggerates differences between layers. The slab's free faces can set its gap. The melt's height is fixed by an assumed volume for each oxide, which the added thickness mostly repeats.", "note": "This is one small glass. Its step scatters from glass to glass by 0.6 to 1.2 V, depending on the layer, so only the mean of many is a prediction. A state's shares are as the DFT code divides it among the atoms, and another division would give other shares.", "zero_of_the_shifts": "The blank only adds HfO₂ to HfO₂, which should shift nothing, yet its vacuum step lies 0.26 ± 0.05 V from that of the stack with no layer, for an unknown cause. So the zero of these shifts is unsure by about that much, and those from the blank were mostly more negative than the measured ones.", "threshold_shift_of_all_cells_V": {"mean": -0.287, "standard_error": 0.081, "cells": 128, "mean_from_the_stack_with_no_layer": -0.023}, "r2SCAN": {"vacuum_step_hafnia_less_silica_eV": -1.686, "slab_gap_eV": 3.9, "highest_filled_state_shares": {"O": 0.94, "Si": 0.01, "Hf": 0.02, "Sc": 0.01, "Y": 0.02}, "lowest_empty_state_shares": {"O": 0.39, "Si": 0.0, "Hf": 0.61, "Sc": 0.0, "Y": 0.0}, "threshold_shift_V": -0.22, "largest_force_left_eV_per_angstrom": 0.053, "dopants": {"Sc": {"effective_coordination_number": 4.63, "oxygen_bond_angstrom": 2.058, "share_of_its_oxygens_on_Si": 0.75, "share_of_its_oxygens_on_Hf": 0.25}, "Y": {"effective_coordination_number": 5.71, "oxygen_bond_angstrom": 2.308, "share_of_its_oxygens_on_Si": 0.48, "share_of_its_oxygens_on_Hf": 0.57}}, "Si_O_Si_bridges": 38, "oxygens_on_one_Si": 20, "O_O_bonds": 0}, "structure_from_the_learned_potentials": {"cell_angstrom": [10.5, 10.5, 29.0], "elements": "O O O O O Si O Si O O O O Si O Si O Si O Si O O O O Si O Si Si Si O Si O O O Si O Si Si O Si Si O O Si O O Si O Si O O O O O O O Si Si O O O O Si O O O O O O Si O O Si O Hf O O O O Hf Hf O O Hf O O Hf O O Hf O Hf O O O O O Hf O Hf O O O O O O O Hf O O O Hf Hf Hf O O Hf O Hf Hf O O O Hf Hf Hf O O O O O O Hf Hf Hf O O Hf O O O O O O Hf O O Sc Y O Sc Y O Sc O O O Y O Y O O O O Sc", "tags": "00010111010101100110000000010110111000000010110111001100010111111011110112222121121122112121222212112222122121122112121222111122211211121111121211111111111111111111", "positions_angstrom": [[1.98, 3.914, 7.951], [7.871, 2.614, 8.069], [5.545, 5.747, 6.573], [5.885, 8.226, 10.647], [4.013, 0.08, 5.993], [1.556, 5.795, 19.06], [7.326, 6.197, 11.546], [1.084, 6.21, 11.035], [9.98, 6.447, 5.191], [8.841, 6.736, 15.058], [4.756, 4.007, 8.341], [1.441, 5.67, 15.092], [0.583, 4.335, 8.681], [7.1, 10.137, 9.495], [1.554, 9.01, 10.351], [0.914, 9.46, 8.931], [7.845, 2.907, 6.454], [3.169, 5.604, 18.696], [2.639, 0.985, 9.803], [8.814, 4.104, 5.933], [8.344, 1.584, 5.619], [6.611, 7.559, 8.25], [1.002, 4.284, 5.538], [5.262, 9.753, 6.609], [1.362, 9.98, 6.417], [8.335, 0.04, 6.141], [10.143, 5.045, 6.032], [1.015, 1.716, 12.067], [5.351, 8.254, 5.986], [1.986, 9.39, 15.125], [9.956, 6.421, 11.246], [2.798, 0.661, 8.245], [0.591, 9.142, 11.614], [6.899, 0.957, 10.455], [8.921, 4.718, 12.973], [9.176, 7.733, 5.83], [5.084, 4.227, 6.771], [10.095, 8.07, 7.127], [2.203, 3.553, 6.363], [0.196, 9.522, 7.482], [6.27, 3.27, 6.203], [4.989, 9.603, 8.196], [8.532, 5.224, 14.517], [9.394, 0.018, 7.396], [8.416, 1.639, 10.469], [4.842, 3.258, 9.798], [2.123, 1.965, 6.058], [6.823, 7.786, 11.931], [6.194, 0.572, 11.84], [8.096, 8.67, 12.306], [6.756, 10.362, 6.48], [8.835, 9.25, 5.212], [2.51, 1.644, 12.754], [2.325, 7.99, 15.918], [10.26, 2.956, 8.854], [2.582, 0.539, 6.645], [6.294, 7.138, 6.703], [2.889, 10.003, 10.529], [7.734, 7.048, 6.022], [5.874, 7.399, 13.189], [8.554, 4.253, 10.298], [8.739, 5.375, 11.455], [7.384, 2.46, 14.712], [4.935, 4.396, 10.923], [1.196, 1.386, 10.486], [10.331, 5.324, 7.634], [3.593, 2.234, 10.163], [1.092, 4.926, 10.07], [8.743, 2.848, 9.431], [9.352, 4.186, 15.421], [3.7, 4.014, 5.955], [6.133, 8.866, 9.161], [5.388, 4.346, 19.301], [1.776, 7.288, 22.281], [5.273, 0.605, 23.809], [0.025, 0.918, 21.982], [5.272, 3.412, 23.746], [0.973, 2.724, 14.989], [8.776, 2.038, 22.276], [0.168, 8.803, 19.563], [10.381, 8.826, 17.507], [1.773, 0.605, 23.804], [3.575, 3.539, 19.638], [4.971, 3.265, 13.423], [5.277, 8.665, 23.755], [5.277, 7.289, 22.285], [0.478, 8.894, 14.594], [8.603, 2.217, 20.014], [3.526, 9.954, 23.38], [5.394, 7.298, 20.097], [0.027, 9.956, 23.378], [6.886, 5.12, 14.449], [3.525, 0.92, 21.988], [8.776, 5.853, 23.806], [5.271, 5.852, 23.808], [7.03, 8.697, 21.803], [5.616, 3.547, 15.32], [0.025, 6.172, 21.986], [9.714, 2.546, 14.184], [3.511, 3.262, 15.593], [1.774, 5.852, 23.802], [3.525, 6.172, 21.986], [1.772, 3.412, 23.741], [7.025, 6.173, 21.993], [5.422, 5.32, 16.524], [3.519, 3.442, 21.791], [0.023, 4.701, 23.371], [4.004, 0.148, 18.052], [0.025, 8.692, 21.8], [0.143, 2.334, 17.668], [10.135, 0.361, 17.134], [3.521, 4.702, 23.372], [5.274, 2.038, 22.279], [10.322, 0.303, 19.229], [0.692, 5.971, 17.702], [7.027, 9.955, 23.384], [4.943, 1.928, 20.1], [1.774, 2.037, 22.273], [5.164, 6.01, 18.353], [1.779, 8.663, 23.75], [8.774, 3.414, 23.745], [0.02, 3.443, 21.788], [6.933, 8.424, 19.55], [6.822, 1.626, 19.052], [7.152, 0.815, 15.846], [6.962, 9.458, 15.304], [7.023, 3.446, 21.793], [7.026, 0.923, 21.995], [8.777, 8.664, 23.758], [8.82, 7.896, 20.018], [6.084, 2.207, 17.23], [7.024, 4.703, 23.377], [3.541, 0.082, 19.926], [0.108, 2.32, 19.626], [6.266, 10.27, 19.491], [8.78, 0.606, 23.806], [3.562, 1.354, 16.583], [2.073, 1.772, 20.187], [2.022, 9.504, 19.709], [1.845, 0.22, 16.104], [5.038, 1.075, 15.207], [3.534, 8.696, 21.799], [3.114, 9.464, 13.972], [8.777, 7.291, 22.286], [0.499, 3.201, 12.485], [1.331, 4.231, 19.528], [0.369, 7.191, 16.065], [1.416, 3.99, 16.641], [9.294, 0.841, 15.344], [2.664, 6.915, 14.033], [6.628, 7.378, 15.404], [8.137, 0.615, 17.668], [5.522, 5.154, 12.639], [3.012, 2.753, 17.937], [1.837, 5.948, 12.426], [1.858, 7.417, 10.254], [4.469, 0.708, 13.083], [6.564, 7.494, 17.774], [2.546, 3.814, 13.569], [10.294, 0.906, 12.839], [1.346, 7.046, 20.034], [6.052, 2.181, 9.783], [4.022, 5.605, 13.886], [9.792, 9.442, 12.964]]}, "structure_after_r2SCAN": {"cell_angstrom": [10.5, 10.5, 29.0], "elements": "O O O O O Si O Si O O O O Si O Si O Si O Si O O O O Si O Si Si Si O Si O O O Si O Si Si O Si Si O O Si O O Si O Si O O O O O O O Si Si O O O O Si O O O O O O Si O O Si O Hf O O O O Hf Hf O O Hf O O Hf O O Hf O Hf O O O O O Hf O Hf O O O O O O O Hf O O O Hf Hf Hf O O Hf O Hf Hf O O O Hf Hf Hf O O O O O O Hf Hf Hf O O Hf O O O O O O Hf O O Sc Y O Sc Y O Sc O O O Y O Y O O O O Sc", "tags": "00010111010101100110000000010110111000000010110111001100010111111011110112222121121122112121222212112222122121122112121222111122211211121111121211111111111111111111", "positions_angstrom": [[1.98, 3.914, 7.951], [7.871, 2.614, 8.069], [5.545, 5.747, 6.573], [5.758, 8.231, 10.602], [4.013, 0.08, 5.993], [1.218, 5.603, 18.846], [7.231, 6.182, 11.442], [1.012, 6.214, 11.019], [9.98, 6.447, 5.191], [8.625, 6.616, 14.976], [4.756, 4.007, 8.341], [1.252, 5.535, 14.972], [0.583, 4.335, 8.681], [7.102, 10.116, 9.496], [1.505, 9.006, 10.365], [0.914, 9.46, 8.931], [7.845, 2.907, 6.454], [2.814, 5.424, 18.429], [2.578, 0.975, 9.79], [8.814, 4.104, 5.933], [8.344, 1.584, 5.619], [6.611, 7.559, 8.25], [1.002, 4.284, 5.538], [5.262, 9.753, 6.609], [1.362, 9.98, 6.417], [8.335, 0.04, 6.141], [10.143, 5.045, 6.032], [0.83, 1.677, 11.95], [5.351, 8.254, 5.986], [1.726, 9.242, 15.011], [9.883, 6.412, 11.224], [2.798, 0.661, 8.245], [0.498, 9.13, 11.584], [6.862, 0.953, 10.427], [8.762, 4.67, 12.883], [9.176, 7.733, 5.83], [5.084, 4.227, 6.771], [10.095, 8.07, 7.127], [2.203, 3.553, 6.363], [0.196, 9.522, 7.482], [6.27, 3.27, 6.203], [4.989, 9.603, 8.196], [8.34, 5.11, 14.427], [9.394, 0.018, 7.396], [8.364, 1.663, 10.462], [4.789, 3.228, 9.77], [2.123, 1.965, 6.058], [6.683, 7.727, 11.861], [6.139, 0.575, 11.806], [7.937, 8.622, 12.252], [6.756, 10.362, 6.48], [8.835, 9.25, 5.212], [2.293, 1.584, 12.683], [2.06, 7.872, 15.852], [10.26, 2.956, 8.854], [2.582, 0.539, 6.645], [6.294, 7.138, 6.703], [2.841, 10.016, 10.57], [7.734, 7.048, 6.022], [5.701, 7.297, 13.073], [8.503, 4.271, 10.222], [8.649, 5.374, 11.388], [7.172, 2.365, 14.537], [4.841, 4.398, 10.853], [1.099, 1.35, 10.383], [10.331, 5.324, 7.634], [3.542, 2.207, 10.191], [1.071, 4.927, 10.066], [8.738, 2.852, 9.416], [9.154, 4.058, 15.32], [3.7, 4.014, 5.955], [6.118, 8.863, 9.146], [5.031, 4.172, 19.111], [1.43, 7.059, 22.032], [4.927, 0.376, 23.56], [-0.321, 0.689, 21.734], [4.926, 3.183, 23.498], [0.709, 2.545, 14.823], [8.43, 1.809, 22.027], [-0.165, 8.601, 19.31], [10.037, 8.648, 17.278], [1.427, 0.376, 23.555], [3.221, 3.336, 19.395], [4.742, 3.177, 13.253], [4.931, 8.436, 23.506], [4.93, 7.06, 22.036], [0.238, 8.737, 14.465], [8.263, 1.992, 19.794], [3.18, 9.724, 23.131], [5.05, 7.111, 19.88], [-0.319, 9.726, 23.13], [6.703, 5.003, 14.335], [3.179, 0.69, 21.74], [8.43, 5.623, 23.557], [4.924, 5.622, 23.56], [6.683, 8.468, 21.555], [5.358, 3.434, 15.156], [-0.321, 5.942, 21.738], [9.45, 2.428, 14.01], [3.265, 3.137, 15.422], [1.428, 5.622, 23.553], [3.179, 5.943, 21.737], [1.426, 3.183, 23.492], [6.678, 5.944, 21.744], [5.19, 5.142, 16.38], [3.172, 3.212, 21.542], [-0.324, 4.472, 23.122], [3.7, -0.001, 17.787], [-0.321, 8.463, 21.552], [-0.222, 2.152, 17.459], [9.826, 0.192, 16.892], [3.175, 4.473, 23.124], [4.928, 1.808, 22.031], [9.996, 0.094, 19.005], [0.306, 5.794, 17.529], [6.68, 9.726, 23.136], [4.601, 1.726, 19.85], [1.428, 1.808, 22.024], [4.81, 5.832, 18.171], [1.432, 8.434, 23.501], [8.428, 3.184, 23.496], [-0.326, 3.214, 21.539], [6.605, 8.234, 19.34], [6.496, 1.442, 18.808], [6.862, 0.674, 15.607], [6.681, 9.297, 15.162], [6.677, 3.217, 21.545], [6.679, 0.694, 21.746], [8.431, 8.435, 23.509], [8.486, 7.682, 19.778], [5.771, 2.064, 17.003], [6.677, 4.473, 23.129], [3.194, -0.102, 19.645], [-0.238, 2.096, 19.403], [5.96, 10.079, 19.231], [8.434, 0.377, 23.557], [3.262, 1.215, 16.32], [1.738, 1.555, 19.937], [1.705, 9.288, 19.401], [1.512, 0.084, 15.947], [4.781, 0.954, 14.969], [3.188, 8.466, 21.55], [2.876, 9.307, 13.885], [8.43, 7.062, 22.037], [0.296, 3.159, 12.338], [1.019, 4.039, 19.318], [0.09, 7.038, 15.9], [1.055, 3.826, 16.459], [9.014, 0.636, 15.08], [2.547, 6.823, 14.019], [6.386, 7.227, 15.303], [7.83, 0.485, 17.424], [5.372, 5.117, 12.568], [2.651, 2.546, 17.705], [1.765, 5.899, 12.391], [1.811, 7.417, 10.266], [4.259, 0.639, 12.844], [6.227, 7.324, 17.587], [2.349, 3.769, 13.458], [10.098, 0.859, 12.673], [1.031, 6.851, 19.83], [5.99, 2.144, 9.732], [3.915, 5.512, 13.899], [9.62, 9.407, 12.879]]}, "run_times": ["melt and quench of 2 cells with the learned potential PET-MAD, 64 runs (164 atoms): 2,066 to 5,312 s each on 4 vCPUs (AMD EPYC, Intel Xeon).", "r²SCAN relaxation, 128 runs (164 atoms): 88 to 698 s each on 16 vCPUs (AMD EPYC, Intel Xeon).", "HSE06 single point, 4 runs (164 atoms): 453 to 908 s each on 16 vCPUs (AMD EPYC, Intel Xeon)."]}